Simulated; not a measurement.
{"material": "amorphous Al₀.₈Y₀.₂O₁.₅ on GaSb", "family": "amorphous insulators on silicon, germanium and other cubic channels", "design": {"channel": "GaSb", "host": "Al", "guest": "Y", "share": 0.2, "nitrogen": 0}, "what": "one cell of amorphous Al₀.₈Y₀.₂O₁.₅", "formula": "Al37Y9O69", "method": "Quenched from the melt with the learned potential PET-MAD, which also gave the vibrations, and relaxed with its cell in r²SCAN (our DFT code). The gap with vibrations is from one snapshot, so its difference from the gap at rest is noisy. A gap is at Γ. It passes over one filled level for every 20 anions, and up to as many empty ones that are spread over fewer than ten atoms. Our DFT code is version 0.2.0, and VASP is version 6.6.1, in our patched build r10. PET-MAD gives forces in two ways, as the gradient of its energy and by a quicker direct prediction, which needn't agree with it. This cell was quenched with the gradient, and the glasses in the method's own check against measurements with the direct forces. The optical permittivity is from r²SCAN in VASP.", "check_against_measurements": {"summary": "This method failed its check, against internal photoemission from one group on 12 channels and photoemission from seven groups on silicon. Between channels, a change in the insulator's conduction edge over the channel's valence edge was 0.68 eV off (root mean square), where 0.5 was allowed and predicting no change gives 0.70. A change of insulator was 0.69 eV off for electrons, against 0.64, and 0.87 for holes, against 0.92. Without silica, both were about twice as far off as predicting no change. Against internal photoemission, the conduction edges of insulators other than silica lay 0.5 eV too low on silicon, on average, and 0.5 eV too high on germanium. Barriers for holes were 0.7 eV too high on average, and Al₂O₃'s and HfO₂'s on silicon 0.9 to 2.3 eV too high. Nine of the alloy channels weren't compared, SiGe among them. The channel's gap, which the barrier for electrons subtracts, is unchecked, as are the density, the permittivity and the bonds.", "properties": {}}, "caveats": ["By our own rule, a cell is partly crystallised if its cations' strongest Bragg peak is over half a perfect crystal's. Glassy ones have 0.15 to 0.4 of it, and some lie between.", "The hybrid's gaps of these glasses can miss those of real films by about 2 eV either way. Silica's is 9.9 eV against a measured 8.9 (Afanas'ev and Stesmans, 2000)."], "quench_ps": 13.8, "partly_crystallised": false, "density_g_cm3": 3.604, "optical_permittivity_zz": 2.985, "gap_ev": {"r2scan": 4.665, "hse06": 5.703, "dielectric_dependent_pbe0": 7.29, "dielectric_dependent_pbe0_with_vibrations": 6.987}, "cations": {"Al": {"anions_around": 4.486, "median_bond_angstrom": 1.804}, "Y": {"anions_around": 6.778, "median_bond_angstrom": 2.331}}, "largest_force_left_ev_angstrom": 0.025, "structure_from_learned_potential": {"lattice_angstrom": [[11.014, 0.0, 0.0], [0.0, 11.014, 0.0], [0.0, 0.0, 11.014]], "sites_fractional": [["O", 0.4455, 0.944, 0.393], ["O", 0.8225, 0.6159, 0.1954], ["O", 0.6643, 0.4823, 0.0036], ["O", 0.0524, 0.2457, 0.1614], ["Al", 0.4893, 0.3658, 0.3031], ["O", 0.8203, 0.1432, 0.8062], ["O", 0.7368, 0.919, 0.7499], ["Al", 0.695, 0.7567, 0.1845], ["Al", 0.7086, 0.4936, 0.1606], ["Al", 0.2567, 0.235, 0.4518], ["O", 0.4976, 0.831, 0.6675], ["Al", 0.8651, 0.9929, 0.8095], ["Al", 0.4716, 0.8396, 0.0521], ["O", 0.4874, 0.6828, 0.0004], ["Al", 0.6188, 0.9381, 0.6464], ["O", 0.7946, 0.5003, 0.6831], ["Al", 0.5033, 0.669, 0.6781], ["Al", 0.5324, 0.2117, 0.5788], ["Al", 0.841, 0.1935, 0.6569], ["Al", 0.6922, 0.227, 0.3196], ["O", 0.1143, 0.4193, 0.9976], ["O", 0.9734, 0.0477, 0.302], ["O", 0.2883, 0.2564, 0.0528], ["O", 0.7055, 0.2416, 0.6018], ["Al", 0.2446, 0.774, 0.1261], ["Al", 0.754, 0.6549, 0.6686], ["O", 0.9673, 0.2962, 0.6554], ["O", 0.6384, 0.3455, 0.2191], ["O", 0.5668, 0.9245, 0.9392], ["O", 0.4404, 0.6886, 0.4019], ["O", 0.8831, 0.3692, 0.8778], ["Al", 0.1036, 0.4298, 0.4411], ["O", 0.1281, 0.6676, 0.5374], ["Y", 0.664, 0.4272, 0.5449], ["Y", 0.8613, 0.8857, 0.4013], ["O", 0.0377, 0.8974, 0.4932], ["Al", 0.9549, 0.4418, 0.9968], ["Al", 0.0413, 0.0077, 0.6006], ["O", 0.8499, 0.3897, 0.1126], ["O", 0.8266, 0.8785, 0.188], ["O", 0.715, 0.7323, 0.0213], ["O", 0.382, 0.1709, 0.5241], ["O", 0.8477, 0.9083, 0.9456], ["O", 0.2401, 0.4981, 0.3809], ["Al", 0.601, 0.6339, 0.3866], ["Y", 0.4605, 0.0891, 0.8844], ["O", 0.232, 0.0636, 0.2221], ["O", 0.968, 0.5038, 0.49], ["O", 0.5768, 0.2657, 0.4214], ["O", 0.5231, 0.5532, 0.7957], ["Y", 0.7204, 0.2859, 0.9545], ["Al", 0.7008, 0.8405, 0.8954], ["Al", 0.9443, 0.3333, 0.2283], ["Y", 0.932, 0.7382, 0.0763], ["O", 0.1589, 0.1137, 0.5803], ["Y", 0.2228, 0.4223, 0.1806], ["O", 0.5338, 0.0739, 0.6746], ["O", 0.2087, 0.7609, 0.7744], ["O", 0.0942, 0.2631, 0.3955], ["O", 0.2662, 0.6087, 0.0939], ["Al", 0.9937, 0.6172, 0.6012], ["Al", 0.1289, 0.2542, 0.6664], ["O", 0.743, 0.5347, 0.39], ["Al", 0.5987, 0.9328, 0.3669], ["O", 0.157, 0.2288, 0.8158], ["O", 0.4192, 0.4591, 0.1888], ["O", 0.6618, 0.0711, 0.2925], ["O", 0.5947, 0.6146, 0.2116], ["O", 0.6765, 0.7822, 0.3498], ["O", 0.3456, 0.2695, 0.303], ["O", 0.0114, 0.9731, 0.7516], ["O", 0.8769, 0.7248, 0.603], ["O", 0.9718, 0.7216, 0.3493], ["Al", 0.3415, 0.1619, 0.1705], ["Al", 0.2202, 0.319, 0.9241], ["Al", 0.4602, 0.4023, 0.7953], ["Al", 0.083, 0.0909, 0.186], ["O", 0.6859, 0.7032, 0.8051], ["O", 0.3617, 0.6129, 0.6142], ["Al", 0.9253, 0.429, 0.7392], ["Al", 0.8661, 0.9973, 0.0834], ["O", 0.0224, 0.0146, 0.0585], ["Al", 0.6142, 0.6122, 0.926], ["O", 0.3127, 0.4298, 0.8545], ["Al", 0.1132, 0.779, 0.4179], ["O", 0.5043, 0.4812, 0.4192], ["O", 0.4803, 0.1131, 0.1027], ["O", 0.3094, 0.019, 0.7908], ["Al", 0.3675, 0.557, 0.4593], ["Y", 0.1678, 0.9308, 0.8945], ["O", 0.1181, 0.7748, 0.0216], ["Al", 0.2463, 0.7247, 0.6262], ["O", 0.2013, 0.3536, 0.5614], ["O", 0.3992, 0.7666, 0.1923], ["Y", 0.3539, 0.993, 0.5986], ["O", 0.5866, 0.8888, 0.1671], ["O", 0.0174, 0.4663, 0.2789], ["O", 0.269, 0.8338, 0.5075], ["O", 0.6847, 0.9516, 0.5031], ["Al", 0.9657, 0.1656, 0.4068], ["O", 0.3213, 0.8909, 0.0221], ["O", 0.2032, 0.7983, 0.2862], ["O", 0.0408, 0.5376, 0.7327], ["Al", 0.3572, 0.8172, 0.3525], ["Al", 0.6168, 0.0432, 0.139], ["Al", 0.4355, 0.6109, 0.1402], ["O", 0.6228, 0.6366, 0.5713], ["O", 0.9123, 0.0948, 0.544], ["O", 0.8495, 0.2612, 0.3423], ["Y", 0.1669, 0.6021, 0.9007], ["O", 0.4973, 0.3551, 0.6464], ["O", 0.7479, 0.1072, 0.0686], ["O", 0.5367, 0.2785, 0.8757], ["O", 0.9664, 0.5932, 0.961], ["Al", 0.8991, 0.5749, 0.345]]}, "structure_after_r2scan": {"lattice_angstrom": [[10.938, 0.082, 0.078], [0.082, 11.206, -0.022], [0.078, -0.022, 10.912]], "sites_fractional": [["O", 0.4438, 0.9392, 0.3949], ["O", 0.8256, 0.6228, 0.1932], ["O", 0.6669, 0.4879, 0.0071], ["O", 0.0432, 0.2393, 0.1526], ["Al", 0.4908, 0.3678, 0.3013], ["O", 0.8181, 0.1424, 0.8073], ["O", 0.7351, 0.9211, 0.7498], ["Al", 0.6967, 0.7547, 0.1852], ["Al", 0.7124, 0.4969, 0.1674], ["Al", 0.2581, 0.2341, 0.4467], ["O", 0.5003, 0.831, 0.6656], ["Al", 0.8632, 0.9942, 0.8094], ["Al", 0.47, 0.8401, 0.0556], ["O", 0.4871, 0.6857, 0.9996], ["Al", 0.6191, 0.938, 0.6429], ["O", 0.7921, 0.4969, 0.6853], ["Al", 0.507, 0.6711, 0.6803], ["Al", 0.5322, 0.2125, 0.5766], ["Al", 0.8397, 0.1949, 0.6588], ["Al", 0.6903, 0.2238, 0.3141], ["O", 0.1135, 0.4221, 0.0012], ["O", 0.9716, 0.047, 0.2993], ["O", 0.2905, 0.2619, 0.0528], ["O", 0.7044, 0.2423, 0.6007], ["Al", 0.2428, 0.7727, 0.1278], ["Al", 0.7547, 0.6497, 0.6692], ["O", 0.9664, 0.295, 0.6573], ["O", 0.6381, 0.3419, 0.2123], ["O", 0.5665, 0.9284, 0.9455], ["O", 0.4373, 0.686, 0.4033], ["O", 0.8817, 0.3688, 0.8818], ["Al", 0.1033, 0.4256, 0.4409], ["O", 0.1319, 0.6681, 0.5399], ["Y", 0.6642, 0.4246, 0.5432], ["Y", 0.8609, 0.8867, 0.397], ["O", 0.0342, 0.8976, 0.4931], ["Al", 0.9529, 0.4447, 0.9983], ["Al", 0.0405, 0.0078, 0.5997], ["O", 0.8504, 0.3967, 0.119], ["O", 0.8268, 0.8785, 0.1875], ["O", 0.714, 0.7349, 0.0191], ["O", 0.3826, 0.1698, 0.5211], ["O", 0.8464, 0.9085, 0.945], ["O", 0.2403, 0.4964, 0.3842], ["Al", 0.6002, 0.6332, 0.3873], ["Y", 0.4624, 0.0934, 0.881], ["O", 0.2322, 0.0725, 0.2246], ["O", 0.9695, 0.505, 0.4907], ["O", 0.5759, 0.2681, 0.4187], ["O", 0.5269, 0.552, 0.7954], ["Y", 0.7161, 0.291, 0.9656], ["Al", 0.699, 0.8422, 0.8941], ["Al", 0.9455, 0.3316, 0.2296], ["Y", 0.9285, 0.7397, 0.0661], ["O", 0.1584, 0.1112, 0.5803], ["Y", 0.2266, 0.4288, 0.1805], ["O", 0.5345, 0.0743, 0.6717], ["O", 0.2078, 0.7592, 0.7778], ["O", 0.0916, 0.2613, 0.3922], ["O", 0.2673, 0.6099, 0.0961], ["Al", 0.9985, 0.6138, 0.6038], ["Al", 0.1286, 0.2514, 0.6654], ["O", 0.7441, 0.5269, 0.3782], ["Al", 0.5972, 0.9306, 0.3605], ["O", 0.1642, 0.2335, 0.8145], ["O", 0.4224, 0.4633, 0.1888], ["O", 0.6569, 0.0709, 0.2902], ["O", 0.5954, 0.6169, 0.2119], ["O", 0.6765, 0.7784, 0.3512], ["O", 0.3471, 0.274, 0.3008], ["O", 0.0117, 0.973, 0.7521], ["O", 0.8804, 0.7189, 0.612], ["O", 0.9713, 0.7189, 0.355], ["Al", 0.3415, 0.1671, 0.1693], ["Al", 0.2205, 0.3235, 0.9247], ["Al", 0.4617, 0.405, 0.7959], ["Al", 0.0824, 0.091, 0.1824], ["O", 0.6797, 0.7067, 0.8017], ["O", 0.3648, 0.6151, 0.618], ["Al", 0.9246, 0.4272, 0.7412], ["Al", 0.8684, 0.9968, 0.0844], ["O", 0.026, 0.0103, 0.056], ["Al", 0.6154, 0.6138, 0.926], ["O", 0.3131, 0.4345, 0.8577], ["Al", 0.1107, 0.7776, 0.4218], ["O", 0.506, 0.482, 0.4186], ["O", 0.4792, 0.113, 0.0997], ["O", 0.3118, 0.017, 0.7939], ["Al", 0.367, 0.5562, 0.4621], ["Y", 0.1684, 0.9265, 0.8956], ["O", 0.1175, 0.771, 0.0223], ["Al", 0.2487, 0.7268, 0.6284], ["O", 0.2, 0.3479, 0.5585], ["O", 0.3992, 0.7656, 0.1944], ["Y", 0.3532, 0.9949, 0.5967], ["O", 0.5853, 0.8889, 0.1729], ["O", 0.0201, 0.4624, 0.2787], ["O", 0.2674, 0.8356, 0.5118], ["O", 0.6853, 0.9508, 0.4976], ["Al", 0.9639, 0.1638, 0.4049], ["O", 0.3178, 0.888, 0.0271], ["O", 0.2015, 0.7986, 0.2893], ["O", 0.0437, 0.5299, 0.7324], ["Al", 0.356, 0.8152, 0.3554], ["Al", 0.6151, 0.0397, 0.1343], ["Al", 0.437, 0.6128, 0.1408], ["O", 0.6257, 0.6337, 0.5683], ["O", 0.9123, 0.0969, 0.545], ["O", 0.847, 0.2586, 0.3413], ["Y", 0.1683, 0.5999, 0.8998], ["O", 0.4945, 0.3545, 0.6454], ["O", 0.7482, 0.1052, 0.0684], ["O", 0.5375, 0.2824, 0.8774], ["O", 0.9649, 0.592, 0.9564], ["Al", 0.9023, 0.5751, 0.3428]]}, "run_times": ["r²SCAN and HSE06 on the channel's crystal in our DFT code (8 atoms): 64 s on 16 vCPUs (AMD EPYC).", "melt and quench of the insulator on the channel with PET-MAD, 10 runs (275 atoms): 1,035 to 1,740 s each on 16 vCPUs (AMD EPYC, Intel Xeon).", "r²SCAN relaxation of the stack in our DFT code, 10 runs (275 atoms): 276 to 1,028 s each on 16 vCPUs (AMD EPYC, Intel Xeon).", "melt, quench and vibrations of the glass with PET-MAD, on its energy's gradient, 6 runs (115 atoms): 5,129 to 5,191 s each on 4 vCPUs (AMD EPYC).", "r²SCAN relaxation of the glass in our DFT code, 6 runs (115 atoms): 86 to 581 s each on 16 vCPUs (AMD EPYC, Intel Xeon).", "levels of the glass in our DFT code, once with HSE06 and twice with dielectric-dependent PBE0, 6 runs (115 atoms): 126 to 533 s each on 16 vCPUs (AMD EPYC, Intel Xeon)."]}